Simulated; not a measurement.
{"material": "amorphous Al₀.₆Ge₀.₄O₁.₇ on GaN", "family": "amorphous insulators on GaN and silicon carbide", "design": {"channel": "GaN", "host": "Al", "guest": "Ge", "share": 0.4, "nitrogen": 0}, "what": "one periodic stack of amorphous Al₀.₆Ge₀.₄O₁.₇ and GaN(0001), with two interfaces", "formula": "Al28Ga120Ge19H18N120O89", "method": "Quenched from the melt with the learned potential PET-MAD, and partly relaxed in r²SCAN with the channel's inner planes held. The barriers use this stack's line-up, HSE06 edges for the channel, and dielectric-dependent PBE0 edges for the vibrating glass. The channel is two mirrored halves, whose backs are capped with hydrogen and face each other across a gap.", "check_against_measurements": {"summary": "Barriers for holes were compared with 18 photoemission values from three groups, mostly of simple oxides on GaN. A change of insulator within one group's values was 0.63 eV off, against 1.03 eV for predicting no change, but among the metal oxides alone it was hardly better than predicting no change. Barriers for electrons failed the same check (1.6 eV off, no better than no change), and oxynitrides, the interface's own dipole and the other properties are unchecked.", "properties": {"barrier for holes": {"bar": "missed, with an error in a change of 0.63 eV, where 0.5 was allowed and predicting no change gives 1.03", "least_change_taken_as_resolved": "0.65 eV"}}, "failed": {"barrier for electrons": "an error in a change of 1.63 eV, against a bar of 0.50 and 1.60 for predicting no change"}}, "known_limit": "Against 12 measured cases on GaN and SiC, ten of this method's conduction edges were within about 0.8 eV, as often high as low. MgO's was about 3 eV too low, and that of an oxide of Al and Ti 1.5 eV too high. So a change in the barrier for electrons between insulators was no better than predicting none.", "caveats": ["By our own rule, a cell is partly crystallised if its cations' strongest Bragg peak is over half a perfect crystal's. Glassy ones have 0.15 to 0.4 of it, and some lie between.", "The hybrid's gaps of these glasses can miss those of real films by about 2 eV either way. Silica's is 9.9 eV against a measured 8.9 (Afanas'ev and Stesmans, 2000), and MgO's barriers on GaN are 2.3 eV for holes and 0.1 for electrons, against a measured 1.2 and 2.8 (Supardan and colleagues, 2019)."], "against_photoemission": "This very pair wasn't compared. In the check's Al₂O₃ on GaN, the insulator's conduction edge over the channel's valence edge is 0.13 eV above the median of 3 series of measurements (whose values span 0.8 eV), and the barrier for holes is within 0.1 eV of the median of 2 series of measurements (whose values span 0.8 eV). In the check's Al₀.₆₄Ti₀.₃₆O₁.₆₈ on GaN, the insulator's conduction edge over the channel's valence edge is 1.55 eV above one group's measured value, and the barrier for holes is 0.66 eV above one group's measured value. This design may miss by another amount.", "quench_ps": 13.8, "partly_crystallised": false, "strongest_bragg_peak_of_the_cations": 0.254, "barriers_ev": {"electrons": 1.788, "holes": 1.829}, "r2scan_gap_at_one_k_point_ev": 2.137, "largest_force_left_ev_angstrom": 0.064, "structure_from_learned_potential": {"lattice_angstrom": [[9.567, 5.524, 0.0], [-9.567, 5.524, 0.0], [0.0, 0.0, 47.575]], "sites_fractional": [["Ga", 0.0015, 0.4977, 0.5885], ["Ga", 0.1584, 0.8307, 0.5896], ["Ga", 0.9952, 0.9968, 0.5888], ["Ga", 0.1574, 0.3203, 0.5886], ["Ga", 0.3272, 0.6699, 0.5922], ["Ga", 0.3325, 0.1633, 0.5911], ["Ga", 0.4954, 0.4959, 0.591], ["Ga", 0.6604, 0.8286, 0.5893], ["Ga", 0.497, 0.0012, 0.5874], ["Ga", 0.663, 0.3303, 0.5894], ["Ga", 0.8254, 0.6593, 0.5885], ["Ga", 0.825, 0.1675, 0.5898], ["N", 0.1652, 0.6682, 0.5763], ["N", 0.3259, 0.9946, 0.5762], ["N", 0.1644, 0.1599, 0.5757], ["N", 0.3258, 0.498, 0.5797], ["N", 0.4935, 0.8287, 0.5757], ["N", 0.4954, 0.331, 0.576], ["N", 0.6614, 0.6627, 0.576], ["N", 0.8283, 0.9996, 0.5773], ["N", 0.6628, 0.1675, 0.5747], ["N", 0.8345, 0.4982, 0.5761], ["N", 0.9915, 0.8284, 0.576], ["N", 0.9966, 0.3286, 0.5749], ["Ga", 0.1674, 0.6674, 0.5354], ["Ga", 0.3321, 0.9996, 0.5353], ["Ga", 0.1672, 0.1658, 0.5351], ["Ga", 0.3327, 0.5005, 0.5364], ["Ga", 0.4988, 0.8322, 0.5352], ["Ga", 0.4994, 0.3329, 0.5355], ["Ga", 0.6658, 0.666, 0.5352], ["Ga", 0.8325, 0.0004, 0.5356], ["Ga", 0.6666, 0.1674, 0.5346], ["Ga", 0.8336, 0.4995, 0.5351], ["Ga", 0.999, 0.8326, 0.535], ["Ga", 0.9993, 0.3325, 0.5347], ["N", 0.0, 0.5, 0.5217], ["N", 0.1667, 0.8333, 0.5217], ["N", 0.0, 0.0, 0.5217], ["N", 0.1667, 0.3333, 0.5217], ["N", 0.3333, 0.6667, 0.5217], ["N", 0.3333, 0.1667, 0.5217], ["N", 0.5, 0.5, 0.5217], ["N", 0.6667, 0.8333, 0.5217], ["N", 0.5, 0.0, 0.5217], ["N", 0.6667, 0.3333, 0.5217], ["N", 0.8333, 0.6667, 0.5217], ["N", 0.8333, 0.1667, 0.5217], ["Ga", 0.0, 0.5, 0.4806], ["Ga", 0.1667, 0.8333, 0.4806], ["Ga", 0.0, 0.0, 0.4806], ["Ga", 0.1667, 0.3333, 0.4806], ["Ga", 0.3333, 0.6667, 0.4806], ["Ga", 0.3333, 0.1667, 0.4806], ["Ga", 0.5, 0.5, 0.4806], ["Ga", 0.6667, 0.8333, 0.4806], ["Ga", 0.5, 0.0, 0.4806], ["Ga", 0.6667, 0.3333, 0.4806], ["Ga", 0.8333, 0.6667, 0.4806], ["Ga", 0.8333, 0.1667, 0.4806], ["N", 0.1667, 0.6667, 0.4671], ["N", 0.3333, 1.0, 0.4671], ["N", 0.1667, 0.1667, 0.4671], ["N", 0.3333, 0.5, 0.4671], ["N", 0.5, 0.8333, 0.4671], ["N", 0.5, 0.3333, 0.4671], ["N", 0.6667, 0.6667, 0.4671], ["N", 0.8333, 1.0, 0.4671], ["N", 0.6667, 0.1667, 0.4671], ["N", 0.8333, 0.5, 0.4671], ["N", 0.0, 0.8333, 0.4671], ["N", 1.0, 0.3333, 0.4671], ["Ga", 0.1667, 0.6667, 0.426], ["Ga", 0.3333, 1.0, 0.426], ["Ga", 0.1667, 0.1667, 0.426], ["Ga", 0.3333, 0.5, 0.426], ["Ga", 0.5, 0.8333, 0.426], ["Ga", 0.5, 0.3333, 0.426], ["Ga", 0.6667, 0.6667, 0.426], ["Ga", 0.8333, 1.0, 0.426], ["Ga", 0.6667, 0.1667, 0.426], ["Ga", 0.8333, 0.5, 0.426], ["Ga", 0.0, 0.8333, 0.426], ["Ga", 1.0, 0.3333, 0.426], ["N", 0.0, 0.5, 0.4125], ["N", 0.1667, 0.8333, 0.4125], ["N", 0.0, 0.0, 0.4125], ["N", 0.1667, 0.3333, 0.4125], ["N", 0.3333, 0.6667, 0.4125], ["N", 0.3333, 0.1667, 0.4125], ["N", 0.5, 0.5, 0.4125], ["N", 0.6667, 0.8333, 0.4125], ["N", 0.5, 0.0, 0.4125], ["N", 0.6667, 0.3333, 0.4125], ["N", 0.8333, 0.6667, 0.4125], ["N", 0.8333, 0.1667, 0.4125], ["Ga", 0.0, 0.5, 0.3714], ["Ga", 0.1667, 0.8333, 0.3714], ["Ga", 0.0, 0.0, 0.3714], ["Ga", 0.1667, 0.3333, 0.3714], ["Ga", 0.3333, 0.6667, 0.3714], ["Ga", 0.3333, 0.1667, 0.3714], ["Ga", 0.5, 0.5, 0.3714], ["Ga", 0.6667, 0.8333, 0.3714], ["Ga", 0.5, 0.0, 0.3714], ["Ga", 0.6667, 0.3333, 0.3714], ["Ga", 0.8333, 0.6667, 0.3714], ["Ga", 0.8333, 0.1667, 0.3714], ["N", 0.1667, 0.6667, 0.3579], ["N", 0.3333, 1.0, 0.3579], ["N", 0.1667, 0.1667, 0.3579], ["N", 0.3333, 0.5, 0.3579], ["N", 0.5, 0.8333, 0.3579], ["N", 0.5, 0.3333, 0.3579], ["N", 0.6667, 0.6667, 0.3579], ["N", 0.8333, 1.0, 0.3579], ["N", 0.6667, 0.1667, 0.3579], ["N", 0.8333, 0.5, 0.3579], ["N", 0.0, 0.8333, 0.3579], ["N", 1.0, 0.3333, 0.3579], ["H", 0.3333, 1.0, 0.3365], ["H", 0.1667, 0.1667, 0.3365], ["H", 0.3333, 0.5, 0.3365], ["H", 0.5, 0.8333, 0.3365], ["H", 0.6667, 0.6667, 0.3365], ["H", 0.6667, 0.1667, 0.3365], ["H", 0.8333, 0.5, 0.3365], ["H", 0.0, 0.8333, 0.3365], ["H", 1.0, 0.3333, 0.3365], ["Ga", 0.0001, 0.4978, 0.0026], ["Ga", 0.171, 0.8357, 0.0008], ["Ga", 0.003, 0.0019, 1.0], ["Ga", 0.1668, 0.3335, 0.0006], ["Ga", 0.3323, 0.6636, 0.9988], ["Ga", 0.3335, 0.1645, 0.0023], ["Ga", 0.5099, 0.5006, 0.9977], ["Ga", 0.6658, 0.8403, 0.9976], ["Ga", 0.4976, 0.0007, 0.0005], ["Ga", 0.6636, 0.3353, 0.0055], ["Ga", 0.8371, 0.6678, 0.9981], ["Ga", 0.8353, 0.1692, 0.0018], ["N", 0.1651, 0.6656, 0.014], ["N", 0.3346, 0.0001, 0.0152], ["N", 0.1684, 0.1683, 0.0142], ["N", 0.3395, 0.4984, 0.0118], ["N", 0.4961, 0.8329, 0.0133], ["N", 0.4972, 0.3312, 0.015], ["N", 0.6724, 0.6746, 0.0116], ["N", 0.836, 0.0022, 0.0133], ["N", 0.6669, 0.1683, 0.014], ["N", 0.832, 0.501, 0.014], ["N", 0.0016, 0.8327, 0.0128], ["N", 0.0019, 0.3332, 0.0149], ["Ga", 0.1676, 0.6673, 0.0547], ["Ga", 0.3337, 0.9998, 0.0554], ["Ga", 0.1663, 0.1666, 0.0548], ["Ga", 0.3348, 0.5, 0.0536], ["Ga", 0.4995, 0.8328, 0.054], ["Ga", 0.4984, 0.3334, 0.0556], ["Ga", 0.6677, 0.6684, 0.0532], ["Ga", 0.8334, 0.9992, 0.0542], ["Ga", 0.6665, 0.1657, 0.0553], ["Ga", 0.834, 0.5016, 0.0553], ["Ga", 0.0001, 0.833, 0.054], ["Ga", 0.0007, 0.333, 0.0554], ["N", 0.0, 0.5, 0.068], ["N", 0.1667, 0.8333, 0.068], ["N", 0.0, 0.0, 0.068], ["N", 0.1667, 0.3333, 0.068], ["N", 0.3333, 0.6667, 0.068], ["N", 0.3333, 0.1667, 0.068], ["N", 0.5, 0.5, 0.068], ["N", 0.6667, 0.8333, 0.068], ["N", 0.5, 0.0, 0.068], ["N", 0.6667, 0.3333, 0.068], ["N", 0.8333, 0.6667, 0.068], ["N", 0.8333, 0.1667, 0.068], ["Ga", 0.0, 0.5, 0.1092], ["Ga", 0.1667, 0.8333, 0.1092], ["Ga", 0.0, 0.0, 0.1092], ["Ga", 0.1667, 0.3333, 0.1092], ["Ga", 0.3333, 0.6667, 0.1092], ["Ga", 0.3333, 0.1667, 0.1092], ["Ga", 0.5, 0.5, 0.1092], ["Ga", 0.6667, 0.8333, 0.1092], ["Ga", 0.5, 0.0, 0.1092], ["Ga", 0.6667, 0.3333, 0.1092], ["Ga", 0.8333, 0.6667, 0.1092], ["Ga", 0.8333, 0.1667, 0.1092], ["N", 0.1667, 0.6667, 0.1226], ["N", 0.3333, 1.0, 0.1226], ["N", 0.1667, 0.1667, 0.1226], ["N", 0.3333, 0.5, 0.1226], ["N", 0.5, 0.8333, 0.1226], ["N", 0.5, 0.3333, 0.1226], ["N", 0.6667, 0.6667, 0.1226], ["N", 0.8333, 1.0, 0.1226], ["N", 0.6667, 0.1667, 0.1226], ["N", 0.8333, 0.5, 0.1226], ["N", 0.0, 0.8333, 0.1226], ["N", 1.0, 0.3333, 0.1226], ["Ga", 0.1667, 0.6667, 0.1638], ["Ga", 0.3333, 1.0, 0.1638], ["Ga", 0.1667, 0.1667, 0.1638], ["Ga", 0.3333, 0.5, 0.1638], ["Ga", 0.5, 0.8333, 0.1638], ["Ga", 0.5, 0.3333, 0.1638], ["Ga", 0.6667, 0.6667, 0.1638], ["Ga", 0.8333, 1.0, 0.1638], ["Ga", 0.6667, 0.1667, 0.1638], ["Ga", 0.8333, 0.5, 0.1638], ["Ga", 0.0, 0.8333, 0.1638], ["Ga", 1.0, 0.3333, 0.1638], ["N", 0.0, 0.5, 0.1772], ["N", 0.1667, 0.8333, 0.1772], ["N", 0.0, 0.0, 0.1772], ["N", 0.1667, 0.3333, 0.1772], ["N", 0.3333, 0.6667, 0.1772], ["N", 0.3333, 0.1667, 0.1772], ["N", 0.5, 0.5, 0.1772], ["N", 0.6667, 0.8333, 0.1772], ["N", 0.5, 0.0, 0.1772], ["N", 0.6667, 0.3333, 0.1772], ["N", 0.8333, 0.6667, 0.1772], ["N", 0.8333, 0.1667, 0.1772], ["Ga", 0.0, 0.5, 0.2184], ["Ga", 0.1667, 0.8333, 0.2184], ["Ga", 0.0, 0.0, 0.2184], ["Ga", 0.1667, 0.3333, 0.2184], ["Ga", 0.3333, 0.6667, 0.2184], ["Ga", 0.3333, 0.1667, 0.2184], ["Ga", 0.5, 0.5, 0.2184], ["Ga", 0.6667, 0.8333, 0.2184], ["Ga", 0.5, 0.0, 0.2184], ["Ga", 0.6667, 0.3333, 0.2184], ["Ga", 0.8333, 0.6667, 0.2184], ["Ga", 0.8333, 0.1667, 0.2184], ["N", 0.1667, 0.6667, 0.2318], ["N", 0.3333, 1.0, 0.2318], ["N", 0.1667, 0.1667, 0.2318], ["N", 0.3333, 0.5, 0.2318], ["N", 0.5, 0.8333, 0.2318], ["N", 0.5, 0.3333, 0.2318], ["N", 0.6667, 0.6667, 0.2318], ["N", 0.8333, 1.0, 0.2318], ["N", 0.6667, 0.1667, 0.2318], ["N", 0.8333, 0.5, 0.2318], ["N", 0.0, 0.8333, 0.2318], ["N", 1.0, 0.3333, 0.2318], ["H", 0.3333, 1.0, 0.2533], ["H", 0.1667, 0.1667, 0.2533], ["H", 0.3333, 0.5, 0.2533], ["H", 0.5, 0.8333, 0.2533], ["H", 0.6667, 0.6667, 0.2533], ["H", 0.6667, 0.1667, 0.2533], ["H", 0.8333, 0.5, 0.2533], ["H", 0.0, 0.8333, 0.2533], ["H", 1.0, 0.3333, 0.2533], ["O", 0.8656, 0.6485, 0.9592], ["O", 0.314, 0.9359, 0.6674], ["O", 0.1396, 0.2312, 0.8193], ["O", 0.9338, 0.9141, 0.7368], ["Al", 0.012, 0.3059, 0.7081], ["O", 0.8981, 0.2542, 0.8137], ["Ge", 0.0261, 0.0995, 0.6535], ["O", 0.9664, 0.4508, 0.965], ["O", 0.3262, 0.6845, 0.7681], ["O", 0.5592, 0.9222, 0.6753], ["Al", 0.0826, 0.88, 0.8232], ["O", 0.0392, 0.3081, 0.6726], ["O", 0.2645, 0.2635, 0.9206], ["O", 0.5121, 0.4971, 0.6292], ["Al", 0.2403, 0.7292, 0.9431], ["Ge", 0.4194, 0.991, 0.8323], ["Al", 0.9657, 0.1374, 0.8066], ["O", 0.0337, 0.9431, 0.8525], ["Al", 0.3934, 0.8148, 0.8877], ["O", 0.6291, 0.8112, 0.6273], ["O", 0.5794, 0.4757, 0.9652], ["O", 0.6683, 0.0653, 0.9114], ["Al", 0.3107, 0.3531, 0.8052], ["O", 0.3404, 0.7368, 0.6323], ["O", 0.6554, 0.6585, 0.915], ["Al", 0.9616, 0.7989, 0.6436], ["O", 0.9941, 0.2183, 0.8656], ["Al", 0.8402, 0.1152, 0.8913], ["O", 0.9459, 0.1302, 0.9204], ["O", 0.6686, 0.4592, 0.8415], ["O", 0.095, 0.9456, 0.7908], ["O", 0.2928, 0.6336, 0.9619], ["Al", 0.7957, 0.6266, 0.8325], ["O", 0.226, 0.1548, 0.7459], ["O", 0.4414, 0.172, 0.6875], ["O", 0.3417, 0.4378, 0.8381], ["O", 0.2174, 0.6958, 0.8774], ["Ge", 0.7445, 0.2709, 0.7261], ["O", 0.7779, 0.9343, 0.8817], ["O", 0.0248, 0.0005, 0.9619], ["O", 0.9865, 0.9605, 0.628], ["Al", 0.3543, 0.5858, 0.8526], ["Ge", 0.1014, 0.5132, 0.8912], ["O", 0.6344, 0.3375, 0.7298], ["O", 0.9788, 0.1104, 0.7708], ["Ge", 0.6649, 0.7471, 0.788], ["O", 0.7138, 0.9101, 0.7745], ["O", 0.8476, 0.0248, 0.6643], ["O", 0.3268, 0.1519, 0.6281], ["O", 0.4437, 0.3175, 0.7986], ["Al", 0.8577, 0.3288, 0.7849], ["O", 0.221, 0.8523, 0.9632], ["Al", 0.2849, 0.3263, 0.7402], ["O", 0.8278, 0.2172, 0.627], ["O", 0.7601, 0.2054, 0.8696], ["O", 0.976, 0.3774, 0.9139], ["O", 0.9854, 0.6908, 0.8318], ["Al", 0.6533, 0.7442, 0.8862], ["Ge", 0.5228, 0.8718, 0.6395], ["O", 0.3985, 0.9194, 0.723], ["O", 0.1612, 0.1177, 0.674], ["O", 0.8922, 0.1317, 0.7163], ["O", 0.4669, 0.9254, 0.805], ["Ge", 0.5857, 0.33, 0.8162], ["Al", 0.1811, 0.2888, 0.8566], ["Al", 0.3002, 0.093, 0.6617], ["Al", 0.8325, 0.0095, 0.7476], ["Al", 0.0241, 0.59, 0.7089], ["O", 0.4803, 0.7188, 0.8767], ["O", 0.8165, 0.1792, 0.9625], ["O", 0.4739, 0.967, 0.8672], ["Al", 0.133, 0.6744, 0.8429], ["O", 0.1203, 0.2865, 0.9627], ["O", 0.8107, 0.6508, 0.6294], ["O", 0.1561, 0.3764, 0.73], ["O", 0.9675, 0.8333, 0.6785], ["O", 0.0987, 0.6434, 0.6766], ["Al", 0.6576, 0.0281, 0.9474], ["O", 0.3675, 0.8621, 0.9211], ["O", 0.5975, 0.6434, 0.7571], ["O", 0.7652, 0.4647, 0.9215], ["O", 0.0305, 0.4598, 0.7773], ["O", 0.1089, 0.7956, 0.6281], ["O", 0.0815, 0.2401, 0.6258], ["Al", 0.9081, 0.3014, 0.849], ["Al", 0.3522, 0.0065, 0.9425], ["Al", 0.0794, 0.025, 0.7614], ["O", 0.9147, 0.3965, 0.7121], ["O", 0.4765, 0.168, 0.904], ["O", 0.785, 0.7079, 0.8022], ["Al", 0.2109, 0.7622, 0.6531], ["O", 0.165, 0.6146, 0.7303], ["Ge", 0.1801, 0.5045, 0.7586], ["O", 0.6532, 0.8841, 0.9618], ["O", 0.5313, 0.0179, 0.6248], ["O", 0.2825, 0.4204, 0.773], ["O", 0.3221, 0.1383, 0.9638], ["Ge", 0.8666, 0.9123, 0.8521], ["O", 0.6657, 0.1376, 0.6997], ["O", 0.783, 0.2114, 0.7564], ["O", 0.6873, 0.9079, 0.7218], ["O", 0.0062, 0.4853, 0.8584], ["O", 0.652, 0.4584, 0.6779], ["O", 0.8383, 0.9907, 0.8243], ["O", 0.4242, 0.4004, 0.7164], ["Ge", 0.6524, 0.4856, 0.642], ["Ge", 0.1706, 0.1251, 0.9445], ["Ge", 0.7409, 0.0229, 0.692], ["O", 0.0849, 0.6317, 0.9217], ["Ge", 0.5926, 0.7138, 0.7246], ["O", 0.0647, 0.4984, 0.625], ["Al", 0.5938, 0.1302, 0.8855], ["O", 0.5226, 0.6981, 0.8115], ["O", 0.7532, 0.7261, 0.8576], ["O", 0.5131, 0.1713, 0.8375], ["Al", 0.4616, 0.0116, 0.6925], ["Ge", 0.8898, 0.7778, 0.7113], ["O", 0.2729, 0.2005, 0.8657], ["O", 0.7271, 0.359, 0.7958], ["O", 0.224, 0.4637, 0.8789], ["O", 0.5136, 0.0448, 0.9618], ["Al", 0.343, 0.7516, 0.7317], ["Al", 0.4016, 0.7465, 0.8011], ["O", 0.7101, 0.6976, 0.7028], ["Ge", 0.3202, 0.172, 0.8976], ["Ge", 0.9926, 0.3337, 0.6394], ["Al", 0.692, 0.5628, 0.9376], ["O", 0.2725, 0.6511, 0.828], ["O", 0.2176, 0.016, 0.9192], ["O", 0.9338, 0.6611, 0.7246], ["O", 0.4276, 0.6723, 0.7151], ["Ge", 0.5299, 0.344, 0.7025], ["O", 0.2358, 0.8782, 0.8357], ["Ge", 0.919, 0.5357, 0.9399], ["Ge", 0.9784, 0.2684, 0.9423], ["O", 0.6788, 0.3593, 0.627]]}, "structure_after_r2scan": {"lattice_angstrom": [[9.567, 5.524, 0.0], [-9.567, 5.524, 0.0], [0.0, 0.0, 47.575]], "sites_fractional": [["Ga", 0.0031, 0.4986, 0.5886], ["Ga", 0.1606, 0.8317, 0.5896], ["Ga", 0.9974, 0.9985, 0.589], ["Ga", 0.1594, 0.3215, 0.5885], ["Ga", 0.3295, 0.6712, 0.5921], ["Ga", 0.3347, 0.1644, 0.5911], ["Ga", 0.4974, 0.4971, 0.5909], ["Ga", 0.6624, 0.8294, 0.5893], ["Ga", 0.4996, 0.0025, 0.5875], ["Ga", 0.6652, 0.3318, 0.5894], ["Ga", 0.8278, 0.6609, 0.5885], ["Ga", 0.8268, 0.1687, 0.5899], ["N", 0.1669, 0.6689, 0.5763], ["N", 0.3283, 0.9955, 0.5763], ["N", 0.1664, 0.1609, 0.5758], ["N", 0.3277, 0.499, 0.5796], ["N", 0.4955, 0.8298, 0.5757], ["N", 0.4973, 0.3321, 0.576], ["N", 0.6636, 0.6639, 0.5759], ["N", 0.8303, 0.0007, 0.5774], ["N", 0.665, 0.169, 0.5747], ["N", 0.8365, 0.4998, 0.576], ["N", 0.9939, 0.8301, 0.5761], ["N", 0.9986, 0.3298, 0.575], ["Ga", 0.1675, 0.6674, 0.5354], ["Ga", 0.3325, 0.9998, 0.5354], ["Ga", 0.1674, 0.1658, 0.5351], ["Ga", 0.333, 0.5006, 0.5364], ["Ga", 0.499, 0.8325, 0.5352], ["Ga", 0.4995, 0.3329, 0.5355], ["Ga", 0.6661, 0.6662, 0.5352], ["Ga", 0.8329, 0.0006, 0.5357], ["Ga", 0.667, 0.1676, 0.5346], ["Ga", 0.8338, 0.4997, 0.5351], ["Ga", 0.9993, 0.8328, 0.5351], ["Ga", 0.9995, 0.3326, 0.5348], ["N", 0.0, 0.5, 0.5217], ["N", 0.1667, 0.8333, 0.5217], ["N", 0.0, 0.0, 0.5217], ["N", 0.1667, 0.3333, 0.5217], ["N", 0.3333, 0.6667, 0.5217], ["N", 0.3333, 0.1667, 0.5217], ["N", 0.5, 0.5, 0.5217], ["N", 0.6667, 0.8333, 0.5217], ["N", 0.5, 0.0, 0.5217], ["N", 0.6667, 0.3333, 0.5217], ["N", 0.8333, 0.6667, 0.5217], ["N", 0.8333, 0.1667, 0.5217], ["Ga", 0.0, 0.5, 0.4806], ["Ga", 0.1667, 0.8333, 0.4806], ["Ga", 0.0, 0.0, 0.4806], ["Ga", 0.1667, 0.3333, 0.4806], ["Ga", 0.3333, 0.6667, 0.4806], ["Ga", 0.3333, 0.1667, 0.4806], ["Ga", 0.5, 0.5, 0.4806], ["Ga", 0.6667, 0.8333, 0.4806], ["Ga", 0.5, 0.0, 0.4806], ["Ga", 0.6667, 0.3333, 0.4806], ["Ga", 0.8333, 0.6667, 0.4806], ["Ga", 0.8333, 0.1667, 0.4806], ["N", 0.1667, 0.6667, 0.4671], ["N", 0.3333, 1.0, 0.4671], ["N", 0.1667, 0.1667, 0.4671], ["N", 0.3333, 0.5, 0.4671], ["N", 0.5, 0.8333, 0.4671], ["N", 0.5, 0.3333, 0.4671], ["N", 0.6667, 0.6667, 0.4671], ["N", 0.8333, 1.0, 0.4671], ["N", 0.6667, 0.1667, 0.4671], ["N", 0.8333, 0.5, 0.4671], ["N", 0.0, 0.8333, 0.4671], ["N", 1.0, 0.3333, 0.4671], ["Ga", 0.1667, 0.6667, 0.426], ["Ga", 0.3333, 1.0, 0.426], ["Ga", 0.1667, 0.1667, 0.426], ["Ga", 0.3333, 0.5, 0.426], ["Ga", 0.5, 0.8333, 0.426], ["Ga", 0.5, 0.3333, 0.426], ["Ga", 0.6667, 0.6667, 0.426], ["Ga", 0.8333, 1.0, 0.426], ["Ga", 0.6667, 0.1667, 0.426], ["Ga", 0.8333, 0.5, 0.426], ["Ga", 0.0, 0.8333, 0.426], ["Ga", 1.0, 0.3333, 0.426], ["N", 0.0, 0.5, 0.4125], ["N", 0.1667, 0.8333, 0.4125], ["N", 0.0, 0.0, 0.4125], ["N", 0.1667, 0.3333, 0.4125], ["N", 0.3333, 0.6667, 0.4125], ["N", 0.3333, 0.1667, 0.4125], ["N", 0.5, 0.5, 0.4125], ["N", 0.6667, 0.8333, 0.4125], ["N", 0.5, 0.0, 0.4125], ["N", 0.6667, 0.3333, 0.4125], ["N", 0.8333, 0.6667, 0.4125], ["N", 0.8333, 0.1667, 0.4125], ["Ga", 0.0, 0.5, 0.3714], ["Ga", 0.1667, 0.8333, 0.3714], ["Ga", 0.0, 0.0, 0.3714], ["Ga", 0.1667, 0.3333, 0.3714], ["Ga", 0.3333, 0.6667, 0.3714], ["Ga", 0.3333, 0.1667, 0.3714], ["Ga", 0.5, 0.5, 0.3714], ["Ga", 0.6667, 0.8333, 0.3714], ["Ga", 0.5, 0.0, 0.3714], ["Ga", 0.6667, 0.3333, 0.3714], ["Ga", 0.8333, 0.6667, 0.3714], ["Ga", 0.8333, 0.1667, 0.3714], ["N", 0.1667, 0.6667, 0.3579], ["N", 0.3333, 1.0, 0.3579], ["N", 0.1667, 0.1667, 0.3579], ["N", 0.3333, 0.5, 0.3579], ["N", 0.5, 0.8333, 0.3579], ["N", 0.5, 0.3333, 0.3579], ["N", 0.6667, 0.6667, 0.3579], ["N", 0.8333, 1.0, 0.3579], ["N", 0.6667, 0.1667, 0.3579], ["N", 0.8333, 0.5, 0.3579], ["N", 0.0, 0.8333, 0.3579], ["N", 1.0, 0.3333, 0.3579], ["H", 0.3333, 1.0, 0.3365], ["H", 0.1667, 0.1667, 0.3365], ["H", 0.3333, 0.5, 0.3365], ["H", 0.5, 0.8333, 0.3365], ["H", 0.6667, 0.6667, 0.3365], ["H", 0.6667, 0.1667, 0.3365], ["H", 0.8333, 0.5, 0.3365], ["H", 0.0, 0.8333, 0.3365], ["H", 1.0, 0.3333, 0.3365], ["Ga", 0.0006, 0.4988, 0.0026], ["Ga", 0.1726, 0.8364, 0.0007], ["Ga", 0.0045, 0.003, 0.9996], ["Ga", 0.1681, 0.3345, 0.0005], ["Ga", 0.3337, 0.6644, 0.9985], ["Ga", 0.3343, 0.1652, 0.0026], ["Ga", 0.5122, 0.5009, 0.9979], ["Ga", 0.6672, 0.8421, 0.9975], ["Ga", 0.4999, 0.0027, 0.0006], ["Ga", 0.6637, 0.3382, 0.0039], ["Ga", 0.8389, 0.6686, 0.9978], ["Ga", 0.8367, 0.171, 0.0017], ["N", 0.1668, 0.6664, 0.0138], ["N", 0.3361, 0.0008, 0.0151], ["N", 0.1692, 0.169, 0.0142], ["N", 0.3413, 0.4995, 0.0116], ["N", 0.4974, 0.8341, 0.0131], ["N", 0.4977, 0.3318, 0.0152], ["N", 0.674, 0.6761, 0.0113], ["N", 0.8378, 0.0039, 0.0131], ["N", 0.6686, 0.1713, 0.0137], ["N", 0.8327, 0.5019, 0.0138], ["N", 0.0033, 0.8341, 0.0126], ["N", 0.0034, 0.3344, 0.0149], ["Ga", 0.1677, 0.6674, 0.0546], ["Ga", 0.3338, 0.9997, 0.0553], ["Ga", 0.1664, 0.1668, 0.0548], ["Ga", 0.3351, 0.5002, 0.0535], ["Ga", 0.4995, 0.8329, 0.054], ["Ga", 0.4989, 0.3334, 0.0556], ["Ga", 0.6681, 0.6689, 0.0532], ["Ga", 0.8337, 0.9995, 0.0541], ["Ga", 0.6665, 0.1666, 0.055], ["Ga", 0.8336, 0.5014, 0.0551], ["Ga", 0.0003, 0.8333, 0.0539], ["Ga", 0.0007, 0.3331, 0.0553], ["N", 0.0, 0.5, 0.068], ["N", 0.1667, 0.8333, 0.068], ["N", 0.0, 0.0, 0.068], ["N", 0.1667, 0.3333, 0.068], ["N", 0.3333, 0.6667, 0.068], ["N", 0.3333, 0.1667, 0.068], ["N", 0.5, 0.5, 0.068], ["N", 0.6667, 0.8333, 0.068], ["N", 0.5, 0.0, 0.068], ["N", 0.6667, 0.3333, 0.068], ["N", 0.8333, 0.6667, 0.068], ["N", 0.8333, 0.1667, 0.068], ["Ga", 0.0, 0.5, 0.1092], ["Ga", 0.1667, 0.8333, 0.1092], ["Ga", 0.0, 0.0, 0.1092], ["Ga", 0.1667, 0.3333, 0.1092], ["Ga", 0.3333, 0.6667, 0.1092], ["Ga", 0.3333, 0.1667, 0.1092], ["Ga", 0.5, 0.5, 0.1092], ["Ga", 0.6667, 0.8333, 0.1092], ["Ga", 0.5, 0.0, 0.1092], ["Ga", 0.6667, 0.3333, 0.1092], ["Ga", 0.8333, 0.6667, 0.1092], ["Ga", 0.8333, 0.1667, 0.1092], ["N", 0.1667, 0.6667, 0.1226], ["N", 0.3333, 1.0, 0.1226], ["N", 0.1667, 0.1667, 0.1226], ["N", 0.3333, 0.5, 0.1226], ["N", 0.5, 0.8333, 0.1226], ["N", 0.5, 0.3333, 0.1226], ["N", 0.6667, 0.6667, 0.1226], ["N", 0.8333, 1.0, 0.1226], ["N", 0.6667, 0.1667, 0.1226], ["N", 0.8333, 0.5, 0.1226], ["N", 0.0, 0.8333, 0.1226], ["N", 1.0, 0.3333, 0.1226], ["Ga", 0.1667, 0.6667, 0.1638], ["Ga", 0.3333, 1.0, 0.1638], ["Ga", 0.1667, 0.1667, 0.1638], ["Ga", 0.3333, 0.5, 0.1638], ["Ga", 0.5, 0.8333, 0.1638], ["Ga", 0.5, 0.3333, 0.1638], ["Ga", 0.6667, 0.6667, 0.1638], ["Ga", 0.8333, 1.0, 0.1638], ["Ga", 0.6667, 0.1667, 0.1638], ["Ga", 0.8333, 0.5, 0.1638], ["Ga", 0.0, 0.8333, 0.1638], ["Ga", 1.0, 0.3333, 0.1638], ["N", 0.0, 0.5, 0.1772], ["N", 0.1667, 0.8333, 0.1772], ["N", 0.0, 0.0, 0.1772], ["N", 0.1667, 0.3333, 0.1772], ["N", 0.3333, 0.6667, 0.1772], ["N", 0.3333, 0.1667, 0.1772], ["N", 0.5, 0.5, 0.1772], ["N", 0.6667, 0.8333, 0.1772], ["N", 0.5, 0.0, 0.1772], ["N", 0.6667, 0.3333, 0.1772], ["N", 0.8333, 0.6667, 0.1772], ["N", 0.8333, 0.1667, 0.1772], ["Ga", 0.0, 0.5, 0.2184], ["Ga", 0.1667, 0.8333, 0.2184], ["Ga", 0.0, 0.0, 0.2184], ["Ga", 0.1667, 0.3333, 0.2184], ["Ga", 0.3333, 0.6667, 0.2184], ["Ga", 0.3333, 0.1667, 0.2184], ["Ga", 0.5, 0.5, 0.2184], ["Ga", 0.6667, 0.8333, 0.2184], ["Ga", 0.5, 0.0, 0.2184], ["Ga", 0.6667, 0.3333, 0.2184], ["Ga", 0.8333, 0.6667, 0.2184], ["Ga", 0.8333, 0.1667, 0.2184], ["N", 0.1667, 0.6667, 0.2318], ["N", 0.3333, 1.0, 0.2318], ["N", 0.1667, 0.1667, 0.2318], ["N", 0.3333, 0.5, 0.2318], ["N", 0.5, 0.8333, 0.2318], ["N", 0.5, 0.3333, 0.2318], ["N", 0.6667, 0.6667, 0.2318], ["N", 0.8333, 1.0, 0.2318], ["N", 0.6667, 0.1667, 0.2318], ["N", 0.8333, 0.5, 0.2318], ["N", 0.0, 0.8333, 0.2318], ["N", 1.0, 0.3333, 0.2318], ["H", 0.3333, 1.0, 0.2533], ["H", 0.1667, 0.1667, 0.2533], ["H", 0.3333, 0.5, 0.2533], ["H", 0.5, 0.8333, 0.2533], ["H", 0.6667, 0.6667, 0.2533], ["H", 0.6667, 0.1667, 0.2533], ["H", 0.8333, 0.5, 0.2533], ["H", 0.0, 0.8333, 0.2533], ["H", 1.0, 0.3333, 0.2533], ["O", 0.8714, 0.6517, 0.9588], ["O", 0.3203, 0.9392, 0.6676], ["O", 0.1482, 0.2327, 0.8192], ["O", 0.9455, 0.9162, 0.7368], ["Al", 0.0197, 0.3064, 0.7085], ["O", 0.9079, 0.2587, 0.8137], ["Ge", 0.0317, 0.1048, 0.654], ["O", 0.9723, 0.4555, 0.965], ["O", 0.3365, 0.6885, 0.7684], ["O", 0.5655, 0.926, 0.6754], ["Al", 0.0911, 0.8833, 0.8236], ["O", 0.0407, 0.3034, 0.6727], ["O", 0.275, 0.2696, 0.9209], ["O", 0.5163, 0.5001, 0.6291], ["Al", 0.2457, 0.732, 0.9428], ["Ge", 0.4284, 0.9952, 0.8326], ["Al", 0.974, 0.141, 0.8065], ["O", 0.0404, 0.9468, 0.8524], ["Al", 0.4039, 0.8195, 0.8881], ["O", 0.6324, 0.8122, 0.6273], ["O", 0.5912, 0.4736, 0.9664], ["O", 0.6755, 0.0696, 0.9114], ["Al", 0.3192, 0.3572, 0.8055], ["O", 0.3445, 0.7402, 0.6323], ["O", 0.6592, 0.6591, 0.9157], ["Al", 0.9664, 0.8032, 0.6437], ["O", 0.0022, 0.2227, 0.8656], ["Al", 0.8469, 0.1183, 0.8911], ["O", 0.9539, 0.1331, 0.92], ["O", 0.6762, 0.4634, 0.8427], ["O", 0.1065, 0.947, 0.7909], ["O", 0.2983, 0.6361, 0.9614], ["Al", 0.8047, 0.6298, 0.8333], ["O", 0.2367, 0.1588, 0.7464], ["O", 0.4487, 0.1756, 0.6874], ["O", 0.347, 0.4421, 0.8383], ["O", 0.2289, 0.6981, 0.8776], ["Ge", 0.7537, 0.2762, 0.7263], ["O", 0.7846, 0.9375, 0.8817], ["O", 0.0308, 0.0044, 0.9615], ["O", 0.9917, 0.965, 0.6283], ["Al", 0.3594, 0.5884, 0.8536], ["Ge", 0.1087, 0.5153, 0.8916], ["O", 0.6437, 0.3433, 0.7294], ["O", 0.9877, 0.1105, 0.7709], ["Ge", 0.6744, 0.7493, 0.7882], ["O", 0.7232, 0.911, 0.7742], ["O", 0.8524, 0.0246, 0.6648], ["O", 0.3317, 0.1528, 0.6282], ["O", 0.4545, 0.3243, 0.7992], ["Al", 0.8683, 0.3366, 0.7852], ["O", 0.2244, 0.8532, 0.963], ["Al", 0.2939, 0.3297, 0.7406], ["O", 0.831, 0.2175, 0.6271], ["O", 0.7684, 0.2093, 0.8695], ["O", 0.9814, 0.3799, 0.9141], ["O", 0.9946, 0.6944, 0.8324], ["Al", 0.6615, 0.7474, 0.8867], ["Ge", 0.5276, 0.8738, 0.6398], ["O", 0.4062, 0.9223, 0.7231], ["O", 0.1678, 0.1215, 0.674], ["O", 0.8982, 0.1335, 0.717], ["O", 0.475, 0.9286, 0.8053], ["Ge", 0.5958, 0.3361, 0.8169], ["Al", 0.1886, 0.2922, 0.8565], ["Al", 0.3061, 0.0957, 0.6619], ["Al", 0.8432, 0.0076, 0.7474], ["Al", 0.0346, 0.5924, 0.709], ["O", 0.4885, 0.7218, 0.8772], ["O", 0.8214, 0.1818, 0.9622], ["O", 0.483, 0.971, 0.8674], ["Al", 0.143, 0.6797, 0.8434], ["O", 0.1264, 0.2916, 0.9624], ["O", 0.8155, 0.6548, 0.6294], ["O", 0.1652, 0.3785, 0.73], ["O", 0.9754, 0.8347, 0.6787], ["O", 0.1071, 0.6448, 0.6766], ["Al", 0.6615, 0.0318, 0.9472], ["O", 0.374, 0.8662, 0.9213], ["O", 0.6081, 0.6439, 0.7575], ["O", 0.7713, 0.4668, 0.9211], ["O", 0.0412, 0.464, 0.7773], ["O", 0.1133, 0.7986, 0.6283], ["O", 0.0871, 0.2445, 0.626], ["Al", 0.9164, 0.3052, 0.8489], ["Al", 0.3559, 0.0081, 0.943], ["Al", 0.091, 0.0274, 0.7617], ["O", 0.9243, 0.3991, 0.712], ["O", 0.488, 0.1777, 0.9033], ["O", 0.795, 0.7124, 0.8031], ["Al", 0.2161, 0.7657, 0.6532], ["O", 0.1756, 0.6176, 0.7303], ["Ge", 0.1911, 0.5087, 0.7586], ["O", 0.6575, 0.888, 0.9617], ["O", 0.5377, 0.0198, 0.6247], ["O", 0.2925, 0.4245, 0.7732], ["O", 0.3262, 0.1399, 0.9641], ["Ge", 0.8729, 0.9151, 0.852], ["O", 0.6734, 0.1407, 0.7002], ["O", 0.7897, 0.2198, 0.7571], ["O", 0.697, 0.9077, 0.7217], ["O", 0.0149, 0.4889, 0.8587], ["O", 0.6575, 0.4615, 0.6776], ["O", 0.846, 0.9948, 0.8244], ["O", 0.4324, 0.4046, 0.7166], ["Ge", 0.657, 0.4893, 0.6418], ["Ge", 0.1775, 0.1285, 0.9442], ["Ge", 0.7469, 0.0251, 0.6925], ["O", 0.0905, 0.6352, 0.9212], ["Ge", 0.6015, 0.7138, 0.7251], ["O", 0.0654, 0.499, 0.6252], ["Al", 0.6023, 0.1358, 0.8852], ["O", 0.5327, 0.7021, 0.8115], ["O", 0.7616, 0.7294, 0.8583], ["O", 0.5229, 0.1756, 0.8376], ["Al", 0.4686, 0.0151, 0.6927], ["Ge", 0.8989, 0.7782, 0.7115], ["O", 0.2797, 0.204, 0.8659], ["O", 0.7416, 0.371, 0.7973], ["O", 0.2307, 0.4651, 0.8797], ["O", 0.5175, 0.0474, 0.9618], ["Al", 0.3534, 0.7556, 0.7321], ["Al", 0.4114, 0.75, 0.8015], ["O", 0.7188, 0.6971, 0.7033], ["Ge", 0.331, 0.1789, 0.8977], ["Ge", 0.9953, 0.3345, 0.6396], ["Al", 0.6975, 0.5624, 0.9377], ["O", 0.2818, 0.6554, 0.8283], ["O", 0.2274, 0.0216, 0.9189], ["O", 0.9427, 0.6614, 0.7248], ["O", 0.4371, 0.6747, 0.7157], ["Ge", 0.5373, 0.3478, 0.7025], ["O", 0.2445, 0.8826, 0.8363], ["Ge", 0.925, 0.5386, 0.9396], ["Ge", 0.9831, 0.2696, 0.9421], ["O", 0.6826, 0.3623, 0.6268]]}, "definitions": "The barrier for holes is the channel's valence edge less the insulator's, and that for electrons is the insulator's conduction edge less the channel's. By our own rule, the glass's valence edge passes over one filled level for every 20 anions, which in oxides usually puts it 0.2 to 0.7 eV under the highest, and with nitrogen can put it further. Its conduction edge passes over up to as many empty levels that are spread over fewer than ten atoms.", "run_times": ["r²SCAN and HSE06 on the channel's crystal (4 atoms): 11 s on 16 vCPUs (Intel Xeon).", "melt, quench and vibrations of the glass with PET-MAD, 6 runs (116 atoms): 2,377 to 3,209 s each on 4 vCPUs (AMD EPYC).", "r²SCAN relaxation of the glass in the DFT code, 6 runs (116 atoms): 170 to 387 s each on 16 vCPUs (AMD EPYC, Intel Xeon).", "levels of the glass in the DFT code, once with HSE06 and twice with dielectric-dependent PBE0, 6 runs (116 atoms): 204 to 743 s each on 16 vCPUs (AMD EPYC, Intel Xeon).", "melt and quench of the insulator on the channel with PET-MAD, 10 runs (304 atoms): 1,402 to 1,992 s each on 16 vCPUs (AMD EPYC).", "r²SCAN relaxation of the stack in the DFT code, 10 runs (394 atoms): 361 to 663 s each on 16 vCPUs (AMD EPYC, Intel Xeon)."]}